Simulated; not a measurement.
{"formula": "SiC", "space_group": "P6_3mc", "property": "a dopant's or impurity's charge states, levels and formation energy", "of": {"defect": "Bi on C's site", "site": ["C", "2b", "1/3", "2/3", 0.4381]}, "series": ["Guests on C's site in SiC (P6_3mc)", "Bi on C's site in different crystals"], "results": {"r²SCAN": {"method": {"name": "r²SCAN supercell at one k-point, searched from several starting structures in PBEsol, corrected for its size, and set against HSE06's band edges, with the energies of the states that are stable or nearly so from a larger supercell of 184 atoms", "program": "VASP 6.6.1 for the supercells and the alignment of the band edges, and our DFT code for the host's permittivities, gap in HSE06 and competing phases, with our own scripts for the search, the relaxations and the size correction", "known_error": "As it's run here, 16 levels of single donors were 0.12 eV from measured ones on average, or 39% of their mean depth. It gave no value for 4 more, which may be the harder ones. The tests of the method as it's run here weren't blind: the calculation, and our rules for which values count, were refined after results on those cases had been seen, though nothing was fitted to them. With earlier builds and no larger supercell, a blind test missed our pass mark on 20 donors, whose depths were 0.15 eV from measured ones on average (75% of the mean depth). Formation energies were checked only for 8 interstitial 3d metals in Si, and were 0.43 eV (16%) from measured ones on average, and mostly too low.", "formation_energies": "They are VASP's, all lowered by 0.26 eV, which is our DFT code's difference from it on single points at a charge of +1, each with its own elements. That is because VASP's PAW files here are lighter."}, "values": {"host_band_gap_in_HSE06_eV": 3.14, "stable_charges": [2, 1, 0], "transition_levels": [{"charges": "+2/+1", "above_valence_band_eV": 0.35, "below_conduction_band_eV": 2.79}, {"charges": "+1/0", "above_valence_band_eV": 2.9, "below_conduction_band_eV": 0.24}], "formation_energy_with_fermi_level_at_valence_band_top_eV": {"+4": 6.98, "+3": 6.43, "+2": 6.39, "+1": 6.74, "0": 9.64, "-1": 13.02}, "formation_energy_with_fermi_level_in_mid_gap_eV": 8.31, "growth_for_these_energies": {"favours_the_defect": "most", "chemical_potentials_from_elements_at_0_K_eV": {"Bi": 0.0, "C": -0.59}, "in_equilibrium_with": ["elemental Bi", "elemental Si"]}, "unpaired_electrons": {"+2": 1, "+1": 0, "0": 1}}, "bader_charges": {"method": "Bader's partition of r²SCAN's density in our DFT code, on VASP's structures and spins, in units of e. They are usually much smaller than formal charges.", "by_the_cell's_charge": {"+2": {"guest": -1.16, "atom_that_it_replaces": -2.89, "nearest_neighbours": [{"element": "Si", "count": 4, "mean_charge": 2.7, "in_the_perfect_crystal": 2.89}]}, "+1": {"guest": -1.51, "atom_that_it_replaces": -2.89, "nearest_neighbours": [{"element": "Si", "count": 4, "mean_charge": 2.7, "in_the_perfect_crystal": 2.89}]}, "0": {"guest": -1.49, "atom_that_it_replaces": -2.89, "nearest_neighbours": [{"element": "Si", "count": 4, "mean_charge": 2.64, "in_the_perfect_crystal": 2.89}]}}}, "second_code": {"method": "Our DFT code repeated the stable states in r²SCAN as single points on VASP's structures and spins, with its own PAW files and its own energies of the elements. It then searched each for a lower electronic state, with the spin free and the atoms held. The structures, the band edges, any change in a larger supercell and any hydrogen-like estimate are taken from the first calculation, so those aren't checked.", "levels_above_valence_band": {"(+2/+1)": {"VASP_eV": 0.35, "dft_eV": 0.32, "difference_as_percent_of_the_gap": -1.0}, "(+1/0)": {"VASP_eV": 2.9, "dft_eV": 2.9, "difference_as_percent_of_the_gap": -0.1}}, "formation_energy_from_the_elements_in_mid_gap": {"VASP_eV": 9.16, "dft_eV": 8.9, "difference_as_percent": -2.9}, "search_by_charge": {"+2": "It found no state more than 0.05 eV lower.", "+1": "It found no state more than 0.05 eV lower.", "0": "It found no state more than 0.05 eV lower."}}, "g0w0": {"method": "Our DFT code ran G₀W₀ from r²SCAN, without spin–orbit coupling, on the host's own cell, with a k-mesh of 6×6×2, and on the defect's closed shells, with the supercell's 96 sites and one k-point. A closed shell's quasiparticle gives the level with the atoms held, and our own code corrects that for the cell's size, taking its charge as a point. VASP's energy of the relaxation that follows is added where an electron leaves, and subtracted where one arrives. A level that takes several electrons at once is the mean of its steps. These levels weren't converged in the cell's size or checked against measurements, and a d or f level can depend strongly on the functional from which G₀W₀ starts.", "host's_gap_eV": 3.47, "levels": {"(+2/+1)": {"r²SCAN's_level_as_percent_of_HSE06's_gap": 11, "G₀W₀'s_level_above_its_valence_band_eV": 0.12, "as_percent_of_its_gap": 3, "steps": [{"from_charge": 1, "to_charge": 2, "G₀W₀'s_level_with_the_atoms_held_eV": -0.09, "r²SCAN's_relaxation_energy_eV": 0.24, "change_in_a_larger_supercell_eV": -0.04}]}}}}, "HSE06": {"method": {"name": "HSE06 supercell at one k-point, with the atoms relaxed from where r²SCAN left them after a search in PBEsol, and corrected for its size, with r²SCAN's changes of energy in a larger supercell of 184 atoms", "program": "Our DFT code, after the semilocal runs in VASP 6.6.1, with our own scripts for the search, the relaxations and the size correction", "known_error": "As it's run here, 19 levels of single donors were 0.10 eV from measured ones on average, or 32% of their mean depth. It gave no value for 1 more, which may be the harder ones. The tests of the method as it's run here weren't blind: the calculation, and our rules for which values count, were refined after results on those cases had been seen, though nothing was fitted to them. With an earlier build of VASP, no larger supercell and the atoms held, a blind test missed our pass mark on 20 donors, whose depths were 0.13 eV from measured ones on average (59% of the mean depth)."}, "values": {"host_band_gap_eV": 3.14, "stable_charges": [2, 1, 0], "transition_levels": [{"charges": "+2/+1", "above_valence_band_eV": 0.05, "below_conduction_band_eV": 3.08}, {"charges": "+1/0", "above_valence_band_eV": 2.89, "below_conduction_band_eV": 0.25, "doubt": "One of its states may have a widely spread carrier, so it is less sure"}]}}, "DD-RSH-CAM": {"method": {"name": "DD-RSH-CAM supercell at one k-point, with the atoms relaxed from where r²SCAN left them after a search in PBEsol, and corrected for its size, with r²SCAN's changes of energy in a larger supercell of 184 atoms", "program": "Our DFT code, after the semilocal runs in VASP 6.6.1, with our own scripts for the search, the relaxations and the size correction", "known_error": "As it's run here, 20 levels of single donors were 0.15 eV from measured ones on average, or 50% of their mean depth, and mostly too deep. The tests of the method as it's run here weren't blind: the calculation, and our rules for which values count, were refined after results on those cases had been seen, though nothing was fitted to them. With an earlier build of VASP, no larger supercell and the atoms held, a blind test missed our pass mark on 17 donors, whose depths were 0.19 eV from measured ones on average (79% of the mean depth)."}, "values": {"stable_charges": null, "transition_levels": null}}}, "formation_energy_from_the_elements_in_mid_gap": {"about": "The guest comes from its element at 0 K, and any atom that it replaces returns to its own, so no compound limits their chemical potentials. The Fermi level is in the middle of HSE06's gap, and each method has its own lowest charge there. The elements have r²SCAN's structures and magnetic orders in each method, but for weak moments and moves worth under 0.05 eV, and any change that r²SCAN found in a larger supercell is added in each. Unless it's noted otherwise, the r²SCAN and rev-vdW-DF2 values are VASP's, shifted by our DFT code's difference from it on single points in r²SCAN. The HSE06 value comes from the same code and supercells as its levels, with no dispersion forces. The rev-vdW-DF2 value comes from single points in VASP on r²SCAN's structures and spins, at each charge within 0.5 eV of the lowest in r²SCAN. HSE06's and rev-vdW-DF2's formation energies haven't been checked against measurements. The shift of VASP's values is 0.26 eV downwards.", "r²SCAN": {"program": "VASP, shifted towards our DFT code", "charge": 1, "energy_eV": 8.9}, "HSE06": {"program": "our DFT code", "charge": 1, "energy_eV": 8.57, "by_charge_with_fermi_level_at_valence_band_top_eV": {"+2": 6.95, "+1": 7.0, "0": 9.89}}, "rev-vdW-DF2": {"program": "VASP, shifted towards our DFT code", "charge": 1, "energy_eV": 8.67}, "agreement": {"on_the_sign": "they agree", "spread_eV": 0.33, "spread_as_percent_of_the_mean_size": 4}}, "explaining_quantities": {"about": "These are for the first supercell, and the charges that came out stable, except those whose energy is only an estimate. Each functional relaxes from the last one's structure, and stops once it's predicted to gain under 8 meV more (16 in r²SCAN, after its first step), so distances may be a few hundredths of an Å off its own minimum, or still the last one's. One k-point can split bonds that should be equal, by as much as 6% for a soft centre in a narrow gap, and so a splitting of that size doesn't show a real distortion. A guest's move off its site may be false too. Orbitals are Kohn–Sham ones at the supercell's one k-point, which misses the band edges, and count from that functional's own valence-band top with no correction for the cell's charge, so they aren't transition levels. The nearest atoms needn't all be bonded.", "host_band_edges_on_r²SCAN's_structure_with_the_mean_potentials_aligned": {"r²SCAN": {"valence_band_top_eV": 0.0, "conduction_band_bottom_eV": 2.61}, "HSE06": {"valence_band_top_eV": -0.48, "conduction_band_bottom_eV": 2.66}}, "host_static_permittivity_in_r²SCAN_principal_values": [9.8, 9.8, 10.4], "r²SCAN": {"moments_and_shares": "within VASP's atomic spheres", "nearest_atoms_of_the_replaced_atom_Å": {"Si": [1.88, 1.88, 1.88, 1.89]}, "by_charge": {"+2": {"nearest_atoms_Å": {"Si": [2.36, 2.37, 2.38, 2.39]}, "guest_off_its_site_Å": 0.04, "largest_move_of_a_host_atom_Å": 0.5, "the_cell's_moment_μB": 1, "moment_on_the_guest_μB": 0.28, "highest_filled_orbital": {"eV": 0.08, "percent_on_the_guest": 28}, "lowest_empty_orbital": {"eV": 0.46, "percent_on_the_guest": 36}}, "+1": {"nearest_atoms_Å": {"Si": [2.35, 2.35, 2.35, 2.36]}, "guest_off_its_site_Å": 0.02, "largest_move_of_a_host_atom_Å": 0.48, "the_cell's_moment_μB": 0, "highest_filled_orbital": {"eV": 0.27, "percent_on_the_guest": 33}, "lowest_empty_orbital": {"eV": 2.62, "percent_on_the_guest": 8}}, "0": {"nearest_atoms_Å": {"Si": [2.34, 2.36, 2.36, 2.37]}, "guest_off_its_site_Å": 0.04, "largest_move_of_a_host_atom_Å": 0.5, "the_cell's_moment_μB": 1, "moment_on_the_guest_μB": 0.01, "highest_filled_orbital": {"eV": 2.31, "percent_on_the_guest": 10}, "lowest_empty_orbital": {"eV": 2.7, "percent_on_the_guest": 7}}}}, "HSE06": {"moments_and_shares": "Hirshfeld's and Voronoi's, in our DFT code", "nearest_atoms_of_the_replaced_atom_Å": {"Si": [1.88, 1.88, 1.88, 1.89]}, "by_charge": {"+2": {"nearest_atoms_Å": {"Si": [2.36, 2.36, 2.39, 2.4]}, "guest_off_its_site_Å": 0.04, "largest_move_of_a_host_atom_Å": 0.5, "the_cell's_moment_μB": 1, "moment_on_the_guest_μB": 0.24, "highest_filled_orbital": {"eV": 0.13, "percent_on_the_guest": 15}, "lowest_empty_orbital": {"eV": 0.93, "percent_on_the_guest": 21}}, "+1": {"nearest_atoms_Å": {"Si": [2.34, 2.34, 2.34, 2.35]}, "guest_off_its_site_Å": 0.02, "largest_move_of_a_host_atom_Å": 0.47, "the_cell's_moment_μB": 0, "highest_filled_orbital": {"eV": 0.25, "percent_on_the_guest": 16}, "lowest_empty_orbital": {"eV": 3.17, "percent_on_the_guest": 2}}, "0": {"nearest_atoms_Å": {"Si": [2.35, 2.36, 2.36, 2.37]}, "guest_off_its_site_Å": 0.03, "largest_move_of_a_host_atom_Å": 0.5, "the_cell's_moment_μB": 1, "moment_on_the_guest_μB": 0.02, "highest_filled_orbital": {"eV": 2.7, "percent_on_the_guest": 3}, "lowest_empty_orbital": {"eV": 3.24, "percent_on_the_guest": 2}}}}, "DD-RSH-CAM": {"moments_and_shares": "Hirshfeld's and Voronoi's, in our DFT code", "nearest_atoms_of_the_replaced_atom_Å": {"Si": [1.88, 1.88, 1.88, 1.89]}, "by_charge": {"+2": {"is_settled": false, "nearest_atoms_Å": {"Si": [2.36, 2.37, 2.39, 2.41]}, "guest_off_its_site_Å": 0.04, "largest_move_of_a_host_atom_Å": 0.51, "the_cell's_moment_μB": 1, "moment_on_the_guest_μB": 0.24, "highest_filled_orbital": {"eV": 0.15, "percent_on_the_guest": 16}, "lowest_empty_orbital": {"eV": 1.25, "percent_on_the_guest": 21}}, "+1": {"is_settled": false, "no_atom_moved_in_this_functional": true, "nearest_atoms_Å": {"Si": [2.35, 2.35, 2.35, 2.36]}, "guest_off_its_site_Å": 0.02, "largest_move_of_a_host_atom_Å": 0.48, "the_cell's_moment_μB": 0, "highest_filled_orbital": {"eV": 0.28, "percent_on_the_guest": 17}, "lowest_empty_orbital": {"eV": 3.38, "percent_on_the_guest": 2}}, "0": {"is_settled": false, "nearest_atoms_Å": {"Si": [2.36, 2.37, 2.37, 2.37]}, "guest_off_its_site_Å": 0.03, "largest_move_of_a_host_atom_Å": 0.5, "the_cell's_moment_μB": 1, "moment_on_the_guest_μB": 0.02, "highest_filled_orbital": {"eV": 2.63, "percent_on_the_guest": 3}, "lowest_empty_orbital": {"eV": 3.45, "percent_on_the_guest": 2}}}}}, "structure": {"host": {"relaxed_in": "r²SCAN", "relaxed_by": "our DFT code", "cell": {"a": 3.078, "c": 10.077}, "sites": [["Si", "2a", 0, 0, 0], ["Si", "2b", "1/3", "2/3", 0.2501], ["C", "2a", 0, 0, 0.1874], ["C", "2b", "1/3", "2/3", 0.4381]], "starting_structure": "a calculated one from the Alexandria database"}, "defect_in_r²SCAN": {"supercell_vectors_Å": [[0.0, 0.0, 10.077], [9.233, 5.331, 0.0], [0.0, 10.662, 0.0]], "the_16_nearest_atoms_from_the_guest_by_charge_Å": {"+2": [["Si", 0.0, 0.0, -2.36], ["Si", 1.92, 1.12, 0.83], ["Si", -0.04, -2.22, 0.84], ["Si", -1.95, 1.09, 0.84], ["C", 1.56, -2.71, 0.03], ["C", -1.57, 2.71, 0.03], ["C", 3.17, 0.01, 0.03], ["C", -3.17, 0.01, 0.03], ["C", 0.0, -1.84, -2.59], ["C", -1.59, 0.92, -2.59], ["C", 1.6, 0.92, -2.59], ["C", -1.59, -2.76, 0.03], ["C", 1.6, 2.75, 0.03], ["C", -1.59, 0.92, 2.63], ["C", 0.0, -1.83, 2.63], ["C", 1.6, 0.93, 2.64]], "+1": [["Si", 0.0, -2.21, 0.8], ["Si", 1.91, 1.1, 0.8], ["Si", -1.91, 1.1, 0.8], ["Si", 0.0, 0.0, -2.36], ["C", 1.6, 2.75, 0.01], ["C", 3.18, 0.01, 0.01], ["C", -1.58, -2.76, 0.01], ["C", -3.18, 0.01, 0.01], ["C", 1.58, -2.76, 0.01], ["C", -1.6, 2.75, 0.01], ["C", 1.59, 0.92, -2.61], ["C", 0.0, -1.84, -2.61], ["C", -1.59, 0.92, -2.61], ["C", 0.0, -1.85, 2.62], ["C", 1.6, 0.92, 2.62], ["C", -1.6, 0.92, 2.62]], "0": [["Si", 1.93, 1.11, 0.74], ["Si", 0.02, 0.01, -2.36], ["Si", 0.02, -2.24, 0.76], ["Si", -1.93, 1.14, 0.76], ["C", -1.57, 0.93, 2.57], ["C", 0.02, -1.83, 2.57], ["C", -3.16, 0.01, -0.05], ["C", -1.57, -2.75, -0.05], ["C", 1.61, 0.93, 2.57], ["C", -1.57, 2.77, -0.05], ["C", 1.61, -2.75, -0.05], ["C", 1.61, 2.76, -0.05], ["C", 3.2, 0.01, -0.05], ["C", -1.57, 0.93, -2.66], ["C", 0.02, -1.83, -2.66], ["C", 1.61, 0.93, -2.66]]}}}, "notes": {"on all the methods": ["Charges from +5 to −1 were calculated, in a supercell of 96 atoms whose images lie 10.1 Å apart. There, at one mean-value k-point, away from Γ, VASP relaxed 85 defect structures with PBEsol, and then, with r²SCAN, the best at each charge that the defect held. A relaxation stops, often at its first step in the second functional, once it is predicted to gain under 4 meV more in the first or 8 meV in the second (16 after its first step), and that gain is counted. One that runs out of steps may have up to 50 meV left. The size correction (after Kumagai and Oba) uses a static permittivity of 9.8 to 10.4 by axis. Of the structures in PBEsol, 20 began from random distortions on the reported site, at charges of +3, +2, +1, 0 and −1. Where PBEsol left other forms near the best there, the lowest few were relaxed in r²SCAN too. That stage found no clearly lower state that is counted. Each of two sites of C had its own search through the charges. The numbers here are for the site C2, on which the defect costs least in r²SCAN, to within 0.05 eV, at a charge of 0.", "An element's sites are numbered in the order in which the structure lists them.", "Every value leaves out spin–orbit coupling, which in r²SCAN hardly changes the host's gap.", "The host was relaxed with its symmetry kept. On a coarser k-mesh that both codes took, VASP's gap with the supercell's PAW files differs from our DFT code's in HSE06 by +0.004 eV (+0.1%), and in DD-RSH-CAM by +0.027 eV (+0.8%).", "DD-RSH-CAM's share of exact exchange comes from the electronic permittivity in r²SCAN, and wasn't made self-consistent. Fitted to the screening in the random-phase approximation on r²SCAN's bands, its inverse range is 1.45 Å⁻¹.", "The search can still miss a lower structure. In 91 settled defects of a random sample, twelve further random starting structures at each charge that they held lowered the least energy at some Fermi level by over 0.1 eV in 11, in r²SCAN's first supercell. The median of those falls was 0.4 eV (17% of the gap), and the largest 1.9 eV. Counting unstable charges too, 27 of 424 states fell by over 0.1 eV. This record's values include no such further random structures.", "To scale any error here, 0.1 eV is 3.2% of this crystal's gap in HSE06. The tests and other runs of ours that the methods' notes cite mostly used earlier builds of the programs."], "on r²SCAN": ["Aligned by the mean electrostatic potential, HSE06's valence-band top lies 0.48 eV below r²SCAN's, and its conduction-band bottom 0.05 eV above r²SCAN's, whose gap is 2.61 eV with the supercell's settings. Unless it is said below, a deep level stays put while those edges move, so its depth changes by that edge's shift.", "With r²SCAN, VASP also relaxed the states that are stable or nearly so in a larger supercell, of 184 atoms whose images lie 13.0 Å apart, and corrected them likewise. That changed their energies by −0.08 eV at +3, −0.07 eV at +2, −0.11 eV at +1, −0.01 eV at 0 and +0.20 eV at −1. The results include those changes, while the structures and the relaxation that follows a capture are the first cell's. Any other charge takes the change of the nearest one that was repeated. Counting from the valence-band top, the first cell alone gave (+2/+1) at 0.38 eV; (+1/0) at 2.81 eV. A still larger cell might move the formation energy by up to as much again, either way.", "No negative state was found to be stable in the gap (though the crossing (0/−1) lies only 0.24 eV inside the conduction band).", "At a charge of +1, it has 4 Si at 2.35 Å, where C had 4 Si at 1.89 Å. At a charge of 0, with one unpaired electron, it has 4 Si at 2.36 Å, where C had 4 Si at 1.89 Å. At a charge of +2, with one unpaired electron and 36% of the atoms' spin on one Bi, it has 4 Si at 2.36 to 2.39 Å, where C had 4 Si at 1.89 Å.", "Of that relaxation, 0.08 eV is the correction for the cell's size, mostly for the ions' polarisation beyond it. The motion and its forces are only those within the cell. By the forces that set off that motion, the phonons' mean energy is 86 meV, and so the Huang–Rhys factor is 3.0. That makes the band 0.35 eV wide at half its height in the cold, and 0.37 eV at 300 K. The two states' parabolas cross 6.1 eV up, which is the classical barrier to capture without light. Any error in HSE06's gap passes into these energies. Stiff modes rule the phonons' mean energy, so the Huang–Rhys factor is a lower bound. In our tests of an earlier version of this method in GaN, emission peaks were 0.15 to 0.9 eV too low, or 4 to 26% of its gap.", "Spin–orbit coupling is left out, and could move a level in the 6p shell of Bi by half an eV or more, though hardly one in its 6s shell.", "The levels on the other site are only for information, and are from r²SCAN's energies in the first supercell, counted from HSE06's valence-band top. On C1 it costs 0.06 eV more in mid-gap, and has (+3/+2) at 0.01 eV; (+2/+1) at 0.41 eV; (+1/0) at 2.95 eV.", "These numbers aren't settled, and are only for information. With the Fermi level at the valence-band top, the formation energy came out at 7.92 eV at a charge of +5.", "The supercell's shape and volume were held, and the strain around this Bi reaches its images, so the formation energies may be too high or too low.", "At a charge of +4 and +3, where it isn't stable, the last carriers may be the band's own, which only so small a cell holds near the defect. The size correction reaches 3.6 eV in the first supercell, so the energy at a charge of +4 and +3 is less sure. The level (+2/+1) lies inside r²SCAN's own valence band, and would leave the gap if it moved with that edge to HSE06's. HSE06 often makes so wide a gap too narrow, by a few tenths of an eV or, in the widest, by over 2 eV, so levels may lie further from one edge or both than is given, and one just inside the true gap may be missed. The edges' error also passes into the formation energies of charged states, and of those with a shallow or localised carrier.", "The chemical potentials rest on energies at 0 K in r²SCAN, by our DFT code, of the elements, the host and any competing phases, each relaxed within its symmetry and searched for lower magnetic states in small cells. Those phases were picked from lists of known and predicted crystals by earlier calculations and learned potentials' estimates, so one may have been missed. Unmeasured cells that seem to be only the host with a little of the guest weren't counted.", "Only the nearest neighbours are listed, so longer bonds may be left out."], "on HSE06": ["Our DFT code then relaxed the perfect cell and eight of the defect's structures in HSE06, on the same lattice. The perfect cell's atoms hardly moved. The valence-band top and the gap of 3.14 eV are HSE06's by our DFT code for the crystal's own cell, whose atoms were relaxed likewise, but on a k-mesh and with its symmetry kept. That hardly changed the gap.", "A carrier is widely spread in the hybrid. Such an electron's level is less sure.", "At each structure's end our DFT code searched for a lower electronic state, with the net spin free. The atoms were held in that search, so it can miss a state that is lower only once they have moved. For the states that count it found none more than 0.03 eV lower.", "With r²SCAN, VASP also relaxed the states that are stable or nearly so in a larger supercell, of 184 atoms whose images lie 13.0 Å apart, and corrected them likewise. That changed their energies by −0.08 eV at +3, −0.07 eV at +2, −0.11 eV at +1, −0.01 eV at 0 and +0.20 eV at −1. HSE06 wasn't run in that cell, and its energies at those charges are given the same changes. Any other charge takes the change of the nearest one that was repeated.", "As the Fermi level rises through the gap, the defect's charge goes from +2 to +1, then 0. (+2/+1) lies 0.05 eV above the valence-band top and 3.08 eV below the conduction-band bottom. (+1/0) lies 2.89 eV above the valence-band top and 0.25 eV below the conduction-band bottom. No negative state was found to be stable in the gap (though the crossing (0/−1) lies only 0.22 eV inside the conduction band).", "Counting from the valence-band top, the study from r²SCAN's energies, in the same gap, has (+2/+1) at 0.35 eV; (+1/0) at 2.90 eV.", "At a charge of +1, it has 4 Si at 2.34 Å, where C had 4 Si at 1.89 Å. At a charge of +2, with one unpaired electron, it has 4 Si at 2.36 to 2.40 Å, where C had 4 Si at 1.89 Å. At a charge of 0, with one unpaired electron, it has 4 Si at 2.36 Å, where C had 4 Si at 1.89 Å.", "The defect's own relaxation in HSE06 gained 0.09 eV at +5, 0.04 eV at +4, 0.02 eV at +3, 0.01 eV at +2, 0.00 eV at +1, 0.01 eV at 0 and 0.02 eV at −1. At a charge of 0 a carrier has a wide orbital, which in so small a cell gains up to 0.13 eV too much by exchange with itself, so it may be bound that much less.", "The following capture's numbers are only for information, and aren't settled, since a carrier has a wide orbital, which so small a cell confines. At a charge of 0 the defect can capture a hole from the valence-band top, which frees 2.89 eV. The atoms then move, by 0.8 amu^½ Å in mass-weighted distance, and give 0.18 eV to phonons, so the emission peaks at 2.71 eV. Of that relaxation, 0.08 eV is the correction for the cell's size, mostly for the ions' polarisation beyond it. The motion and its forces are only those within the cell. By the forces that set off that motion, the phonons' mean energy is 77 meV, and so the Huang–Rhys factor is 2.3. That makes the band 0.28 eV wide at half its height in the cold, and 0.29 eV at 300 K. The two states' parabolas cross 10.2 eV up, which is the classical barrier to capture without light. Any error in HSE06's gap passes into these energies.", "Spin–orbit coupling is left out, and could move a level in the 6p shell of Bi by half an eV or more, though hardly one in its 6s shell. That near the valence-band top, and at so high a charge, (+2/+1) may not lie in the gap at all, given the error of the correction for the cell's size.", "The levels on the other site are only for information, and are from r²SCAN's energies in the first supercell, counted from HSE06's valence-band top. On C1 it costs 0.06 eV more in mid-gap, and has (+3/+2) at 0.01 eV; (+2/+1) at 0.41 eV; (+1/0) at 2.95 eV.", "HSE06 often makes so wide a gap too narrow, by a few tenths of an eV or, in the widest, by over 2 eV, so levels may lie further from one edge or both than is given, and one just inside the true gap may be missed.", "Only the nearest neighbours are listed, so longer bonds may be left out."], "on DD-RSH-CAM": ["Our DFT code then relaxed the perfect cell and eight of the defect's structures in DD-RSH-CAM, on the same lattice. The perfect cell's atoms hardly moved. The valence-band top and the gap of 3.34 eV are DD-RSH-CAM's by our DFT code for the crystal's own cell, whose atoms were relaxed likewise, but on a k-mesh and with its symmetry kept. That hardly changed the gap. DD-RSH-CAM's share of exact exchange falls from 100% at short range to 15% at long range, which is the inverse of the crystal's electronic permittivity, and is half way between at 0.3 Å.", "At each structure's end our DFT code searched for a lower electronic state, with the net spin free. The atoms were held in that search, so it can miss a state that is lower only once they have moved. For the states that count it found none more than 0.03 eV lower.", "With r²SCAN, VASP also relaxed the states that are stable or nearly so in a larger supercell, of 184 atoms whose images lie 13.0 Å apart, and corrected them likewise. That changed their energies by −0.08 eV at +3, −0.07 eV at +2, −0.11 eV at +1, −0.01 eV at 0 and +0.20 eV at −1. DD-RSH-CAM wasn't run in that cell, and its energies at those charges are given the same changes. Any other charge takes the change of the nearest one that was repeated.", "Its levels in DD-RSH-CAM aren't settled, since at a charge of 0 a carrier has a wide orbital, which in so small a cell gains up to 0.3 eV too much by exchange with itself.", "Counting from the valence-band top, the study from r²SCAN's energies, in HSE06's gap of 3.1 eV, has (+2/+1) at 0.35 eV; (+1/0) at 2.90 eV.", "These further numbers aren't settled. By DD-RSH-CAM's own states, at +5, +4, +3, +2, +1, 0 and −1, (+2/+1) lies 0.22 eV above the valence-band top, and (+1/0) lies 0.38 eV below the conduction-band bottom. The energy of so spread an electron depends on the cell. At its one k-point, the perfect crystal's lowest empty level lies 0.41 eV above the conduction-band bottom, and the electron gains up to 0.27 eV by exchange with itself."]}, "run_times": ["HSE06 single point, with a search for lower states, in our DFT code (96 atoms): 147 s on 8 vCPUs (AMD EPYC).", "HSE06 relaxation, with a search for lower states, in our DFT code, 7 runs (96 atoms): 65 to 1,114 s each on 8 vCPUs (AMD EPYC, Intel Xeon).", "HSE06 band edges of the host in our DFT code, 2 runs (8 atoms): 6 to 9 s each on 16 vCPUs (AMD EPYC).", "HSE06 relaxation of the host's own cell in our DFT code (8 atoms): 11 s on 8 vCPUs (AMD EPYC).", "HSE06 relaxation, with a search for lower states, in our DFT code, 2 runs (96 atoms): 22 to 29 s each on one H200.", "DD-RSH-CAM single point, with a search for lower states, in our DFT code (96 atoms): 237 s on 8 vCPUs (AMD EPYC).", "DD-RSH-CAM relaxation, with a search for lower states, in our DFT code, 7 runs (96 atoms): 75 to 3,510 s each on 8 vCPUs (AMD EPYC, Intel Xeon).", "DD-RSH-CAM band edges of the host in our DFT code, 2 runs (8 atoms): 7 to 9 s each on 16 vCPUs (AMD EPYC).", "DD-RSH-CAM relaxation of the host's own cell in our DFT code (8 atoms): 19 s on 8 vCPUs (AMD EPYC).", "DD-RSH-CAM relaxation, with a search for lower states, in our DFT code, 2 runs (96 atoms): 24 to 32 s each on one H200.", "HSE06 single point, with a search for lower states, in our DFT code (96 atoms): 14 s on one H200.", "HSE06 single point of a reference in our DFT code, 2 runs (2 to 4 atoms): 16 to 22 s each on 8 vCPUs (AMD EPYC).", "r²SCAN single point, with a search for lower states, in our DFT code, 4 runs (96 atoms): 31 to 107 s each on 8 vCPUs (AMD EPYC, Intel Xeon).", "r²SCAN single point of a reference in our DFT code, 2 runs (2 to 4 atoms): 3 to 4 s each on 8 vCPUs (AMD EPYC).", "G₀W₀ of the host in our DFT code (8 atoms): 7 s on 16 vCPUs (AMD EPYC).", "G₀W₀ of a doped supercell in our DFT code (96 atoms): 35 s on 16 vCPUs (AMD EPYC)."]}